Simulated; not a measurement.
{"formula": "Nd2Cu2O5", "space_group": "Pbam", "property": "refractive index and optical absorption", "method": {"name": "r²SCAN by independent particles, moved to HSE06's gap, without excitons, local fields, phonons or spin–orbit coupling", "program": "our DFT code", "known_error": "We have no test on magnets or with 4f electrons held in the core, and in our tests on 54 other crystals with direct gaps over 1.2 eV, it missed the refractive index measured below the gap by 3% on average."}, "notes": ["The onsets share the error of HSE06's gap. In our tests on nine magnetic oxides of copper, HSE06's gap was always wider than the measured one, by 1.4 eV on average.", "The remaining notes are on the crystal's structure and ground state.", "Nd is calculated as trivalent, with its 4f electrons held in the core, so their moment and levels are left out. Its PAW file is pslibrary's, regenerated with an added f projector that was set by agreement with VASP.", "r²SCAN can choose the wrong magnetic order, or give one to a crystal that really has none."], "caution": "Some of these results are doubtful; see the notes after them.", "structure": {"cell": {"a": 5.667, "b": 10.08, "c": 3.769}, "sites": [["Nd", "4g", 0.1504, 0.1491, 0], ["Cu", "4h", 0.1902, 0.4053, 0.5], ["O", "2b", 0, 0, 0.5], ["O", "4g", 0.2231, 0.3998, 0], ["O", "4h", 0.0857, 0.7067, 0.5]], "relaxed_in": "r²SCAN", "starting_structure": "a calculated one from the Materials Project"}, "values": {"refractive_index_at_long_wavelengths": 2.38, "electronic_permittivity": 5.66, "refractive_index_at_589_nm": 2.53, "refractive_index_at_589_nm_by_polarisation": {"along a": 2.49, "along b": 2.36, "along c": 2.73}, "birefringence_at_long_wavelengths": 0.268, "birefringence_at_589_nm": 0.365, "abbe_number": 10, "onset_of_direct_absorption_at_1_per_μm_eV": 3.35, "onset_above_band_gap_eV": 0.14, "onset_of_direct_absorption_at_10_per_μm_eV": 3.49, "direct_absorption_at_589_nm_per_μm": 0, "efficiency_of_an_ideal_solar_cell_0.5_μm_thick_by_direct_absorption_percent": 1.9}, "ground_state": {"method": "r²SCAN", "program": "our DFT code", "energy_above_hull_meV_per_atom": 31, "magnetic_order_without_4f_moments": "antiferromagnetic"}, "notes_on_the_results": {"notes": ["Every transition is moved up by 2.24 eV, which makes the least direct gap 3.35 eV, as in HSE06. The band gap in HSE06 is 3.21 eV, and without phonons nothing is absorbed between the two.", "The transition across r²SCAN's least direct gap is weak: its Kane energy 2|p|²/m is 0.10 eV, as a mean over polarisations (0.31 along a, 0.00 along b and 0.00 along c). The first transition at that point whose mean Kane energy is 1 eV or more lies 3.03 eV higher.", "Some polarisation reaches 1 per μm at 3.35 eV, and at 3.48 eV all of them do, a spread of 0.13 eV. By axis, it is first reached at 3.35 eV along a, 3.38 eV along b and 3.48 eV along c.", "Up to 10 eV, the mean ε₂, smoothed by 0.1 eV, has a peak of 13 at 3.7 eV.", "The shift exceeds the gap that it corrects, so the strength of the absorption near the edge is uncertain. Where that absorption is strong, the index is uncertain too, even at long wavelengths. In a magnet one shift for all transitions is crude, and those within an ion's own shell, which colour many such crystals, are missing. The 4f electrons of Nd are held in the core, so every transition from or to them is missing, and the real crystal can absorb light below these onsets.", "The remaining notes are on the crystal's structure and ground state.", "Another structure of this formula, one from Alexandria in space group C2/m, lies 5 meV per atom below the crystal.", "Without a U, the gap in r²SCAN of a compound with moments on an open d shell can be several times too narrow."]}, "run_times": {"this_property": ["Our DFT code, HSE06 single point with band energies (36 atoms, 16 k-points, bands at 7 k-points, spin-polarised): 19 min on 16 vCPUs (AMD EPYC).", "Our DFT code, r²SCAN single point with independent-particle optics, 2 runs (36 atoms, 96 k-points, spin-polarised): 63 s (1 k-point for the optics, 85 empty bands) and 45 min (138 empty bands, k·p interpolation between the k-points) on 16 vCPUs (AMD EPYC).", "Together these used 17 vCPU-hours."]}}